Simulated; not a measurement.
{"formula": "V3Al", "space_group": "P4/mmm", "property": "magnetic ordering temperature, exchange couplings and magnons", "method": {"name": "r²SCAN linear response, with a classical Monte Carlo", "program": "The DFT code and UppASD 6.0.2"}, "notes": ["The spins are turned slightly, with all the electrons free to relax, and the energy is mapped on E = −Σ J e·e over pairs of unit vectors, so a positive J favours parallel spins.", "The Curie–Weiss temperature is much rougher than an ordering temperature, and can have the wrong sign where couplings compete.", "A coupling's neighbours are the number of such pairs that an atom of its first site has, on average.", "An element's sites are numbered as they come in the structure.", "The remaining notes are on the crystal's structure and ground state.", "r²SCAN can give a metal moments that are too large, or that the real one lacks, and can choose the wrong order.", "r²SCAN's large moments on V made several metals' volumes over 5% too large in our tests."], "caution": "Some of these results are doubtful; see the notes after them.", "structure": {"cell": {"a": 4.235, "c": 3.167}, "sites": [["V", "1a", 0, 0, 0], ["V", "2e", 0, 0.5, 0.5], ["Al", "1c", 0.5, 0.5, 0]], "relaxed_in": "r²SCAN", "starting_structure": "a calculated one from the Alexandria database"}, "values": {"neel_temperature_K": 1610, "mean_field_temperature_K": 1990, "curie_weiss_temperature_K": -451, "model_keeps_the_order": true, "magnon_bandwidth_meV": 1090, "fastest_magnon_speed_km_per_s": 230, "slowest_magnon_speed_km_per_s": 190, "mean_spins_with_what_they_induce_μB": {"V2": 1.15}, "chief_couplings": [{"pair": "V2–V2", "distance_Å": 2.99, "neighbours": 4, "spins": "opposed", "J_meV": -53.3}, {"pair": "V2–V2", "distance_Å": 3.17, "neighbours": 2, "spins": "opposed", "J_meV": -23.8}, {"pair": "V2–V2", "distance_Å": 4.23, "neighbours": 2, "spins": "parallel", "J_meV": 38.5}, {"pair": "V2–V2", "distance_Å": 4.23, "neighbours": 2, "spins": "parallel", "J_meV": 17.2}, {"pair": "V2–V2", "distance_Å": 4.36, "neighbours": 8, "spins": "parallel", "J_meV": 14.8}, {"pair": "V2–V2", "distance_Å": 5.29, "neighbours": 4, "spins": "opposed", "J_meV": -13.1}, {"pair": "V2–V2", "distance_Å": 5.29, "neighbours": 4, "spins": "opposed", "J_meV": -7.5}, {"pair": "V2–V2", "distance_Å": 6.33, "neighbours": 2, "spins": "parallel", "J_meV": -6.1}, {"pair": "V2–V2", "distance_Å": 6.7, "neighbours": 8, "spins": "opposed", "J_meV": 3.6}]}, "ground_state": {"method": "r²SCAN", "program": "dft", "energy_above_hull_meV_per_atom": 63, "magnetic_order": "antiferromagnetic"}, "notes_on_the_results": {"notes": ["The state that began with all its spins parallel has lost its moments, and lies 95 meV per spin above this order in r²SCAN, which is far less than parallel spins do in the model. So its spins don't follow the model, and none of these values can be relied on.", "In this calculation it is a metal.", "All of one atom's couplings add up to: V2 +515 meV. In such a sum each counts as positive where it favours this order. The model fades them out between 12 and 24 Å, and each sum is of the faded ones, though the chief couplings are given whole. In the model, parallel spins lie 316 meV per spin above this order, with the structure held.", "In the model this order is stable against every small turn, so no spiral, canting or other order lies lower.", "Moments this small change their size as they turn, which the model leaves out, so the temperatures may be wrong by a factor of two or more.", "The magnons are from linear spin-wave theory without anisotropy. The higher magnons would be broadened by the electrons' spin flips. The model holds these small moments at a fixed size, so its magnons may be far off.", "The response is on a k-mesh of 864 points, with a smearing of 0.1 eV.", "A metal's distant couplings converge slowly. In our test on 142 metals of up to 16 atoms, by the force theorem, a k-mesh 1.5 times as fine, with the couplings faded out by 36 Å, changed the mean-field temperature by a median 1%. It changed those stiffnesses and magnon speeds that we would give as values by a median 3%, and one in ten by over 14%, and it reversed the order's stability against small turns in 9 of the metals.", "The remaining notes are on the crystal's structure and ground state.", "The crystal lies 63 meV per atom above another structure of this formula, one from our own calculations in space group Fm-3m."]}, "run_times": {"this_property": ["r²SCAN single point (8 atoms, 150 k-points, spin-polarised, light settings): 12 s on 4 vCPUs (Intel Xeon).", "r²SCAN single point with exchange couplings (8 atoms, 864 k-points, spin-polarised): 25 min on 4 vCPUs (Intel Xeon).", "UppASD, classical Heisenberg Monte Carlo temperature scan with the model's ground state and spin waves (4 spins and 4,036 couplings per cell, supercells of some thousands of spins): 8.3 min on 4 vCPUs (AMD EPYC).", "Together these used 2.2 vCPU-hours."]}}